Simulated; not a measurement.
{"pair": "K–Ti", "atomic_numbers": [19, 22], "series": ["Short-range repulsion between K and another atom", "Short-range repulsion between Ti and another atom"], "about": "The energy of two neutral atoms as they're pushed together, over that of the separate atoms in the same method. It sets how an ion scatters and slows in plasma etching, sputtering and implantation. Each value is that of the lowest electronic state found with the nuclei at rest. A real collision can be too fast to stay in that state, and can eject electrons, and in a solid the neighbours change the last few eV.", "method": "All-electron calculations in PySCF, spin-unrestricted, with scalar relativity (spin-free X2C), Gaussian nuclei, density fitting and no spin–orbit coupling. The basis is Dyall's uncontracted all-electron triple-zeta one, to which we added even-tempered diffuse functions, and d and f functions in its gaps. It has no counterpoise correction. Of the functionals, r²SCAN is the main one, and only ωB97M-V has a term for dispersion.", "search": "At each distance r²SCAN searched the spins and the numbers of filled σ, π, δ and φ orbitals, in the like double-zeta basis, with real orbitals and the symmetry C2v. It moved one electron at a time, tried the neighbouring distances' configurations and orbitals, and tried opposite spins on the two atoms. The other methods ranked up to twelve of its configurations within 2 eV of its lowest, in that basis. Its own lowest few and each of theirs were then run in the triple-zeta basis, where each method gives its lowest. They all start from r²SCAN's orbitals, so they can miss a state that it puts higher or lacks, as where Hartree–Fock would part the two spins further, or slide into another of the same symmetry. No solution's stability was tested, so one may be a saddle point, and too high. For each free atom, up to eight within 2 eV were run in every method. A d-block atom was also run from every high-spin filling of its s and d orbitals, and of their hybrids. Under about 100 eV, Hartree–Fock then made a like search of its own for the pair, and gives the lower of its two results. MP2 and CCSD(T) weren't run on that search's states.", "correlated_methods": "CCSD(T) is unrestricted MP2 in the triple-zeta basis, plus the difference between CCSD(T) and MP2 in the double-zeta one, without its highest empty orbitals. For the pair it's the lowest over the configurations that are lowest in r²SCAN, ωB97M-V or MP2. A run with an amplitude over 0.6 has broken down, and isn't counted, for the pair or for an atom. CCSD(T) also needs the same Hartree–Fock determinant in both bases. So under 100 eV it isn't given where a jump in the difference between their MP2 correlation energies suggests otherwise, as at about 0.2% of points. MP2 and CCSD(T) correlate the outer 21 of the 41 electrons, and are given only at distances where a gap still lies between those and the rest. In MP2 tests of four heavy pairs that freeze shallow shells, that raised the repulsion by up to 4% at 20 to 110 eV, and by up to 16% at a few eV.", "formulas": "ZBL, Kr–C and Molière aren't calculations of this pair. They're the general screened Coulomb formulas that simulators of sputtering and implantation use, with the last two on Firsov's screening length, as in SDTrimSP's manual (Mutzke et al., report IPP 2019-02).", "numerical_checks": "A sample of 89 pairs was searched again, about twice as widely. Atoms with open d shells are the hardest to search, and there is one such atom in 39 of those pairs, and two in 14. Of the sample's 1845 distances, the second search was over 0.05 eV lower at 5 (at worst by 0.08 eV, for Mg–La at 2.2 Å, or 4% of its energy of 2.11 eV), and the first at 4 (at worst by 0.12 eV, for Br–Zr at 2 Å, or 7.1% of its energy of -1.67 eV). At 24 test geometries of 12 pairs, a much finer grid, exact integrals on the same density, and dropping fewer nearly dependent functions each moved r²SCAN's repulsion by at most 0.004 eV, and at most 0.7%.", "lab_check": "This sort of pair hasn't been checked against measurements, which we have only for pairs of noble gases. Pairs of noble gases missed our check against 26 curves of 14 pairs, which were fitted to the scattering of fast beams between 1954 and 1974, and mostly come from one review (Leonas, Sov. Phys. Usp. 15, 266 (1973)). At the middles of those curves, from 0.4 to 78 eV, r²SCAN's closest approach is off by a mean 5.4% (the mark was 5%, the signed mean is +3.7% and the worst 13%), CCSD(T)'s by 5.4% and the ZBL formula's by 9.7%. In its changes between pairs, of a mean 0.61 Å, r²SCAN is off by 21% (the mark was a third), with the right sign in 219 of the 222 over 0.1 Å.", "doubts": ["CCSD(T) puts the free Ti atom's configuration that is lowest in r²SCAN 0.9 eV over another. So the two methods' curves end in unlike atoms, and r²SCAN's last few eV are less sure, as are the formulas' errors against them.", "Some of these results are doubtful; see the notes after them."], "free_atoms_in_r²SCAN": {"K": {"spin": 1, "highest_filled_level_eV": -2.59}, "Ti": {"spin": 4, "highest_filled_level_eV": -2.77, "spin_in_other_methods": {"PBE0": 2, "ωB97M-V": 2, "Hartree–Fock": 2, "MP2": 2, "CCSD(T)": 2}}}, "energies_eV": [{"distance_Å": 0.2, "r²SCAN": 8078.2, "LDA": 8059.6, "PBE0": 8074.7, "ωB97M-V": 8079.8, "Hartree–Fock": 8086.9, "ZBL": 7923.9, "Kr–C": 8100.4, "Molière": 7829.6}, {"distance_Å": 0.25, "r²SCAN": 5154.8, "LDA": 5139.3, "PBE0": 5153.0, "ωB97M-V": 5157.4, "Hartree–Fock": 5166.4, "MP2": 5163.5, "CCSD(T)": 5164.8, "ZBL": 4937.0, "Kr–C": 5117.2, "Molière": 5025.7}, {"distance_Å": 0.3, "r²SCAN": 3391.4, "LDA": 3378.7, "PBE0": 3389.8, "ωB97M-V": 3393.1, "Hartree–Fock": 3398.8, "MP2": 3396.3, "CCSD(T)": 3397.2, "ZBL": 3252.2, "Kr–C": 3419.1, "Molière": 3441.5}, {"distance_Å": 0.35, "r²SCAN": 2321.9, "LDA": 2311.5, "PBE0": 2321.2, "ωB97M-V": 2324.0, "Hartree–Fock": 2329.8, "MP2": 2325.7, "CCSD(T)": 2327.1, "ZBL": 2232.4, "Kr–C": 2376.5, "Molière": 2467.1}, {"distance_Å": 0.4, "r²SCAN": 1640.0, "LDA": 1629.8, "PBE0": 1639.4, "ωB97M-V": 1641.7, "Hartree–Fock": 1648.8, "MP2": 1643.5, "CCSD(T)": 1645.5, "ZBL": 1582.4, "Kr–C": 1701.7, "Molière": 1828.5}, {"distance_Å": 0.45, "r²SCAN": 1188.9, "LDA": 1179.2, "PBE0": 1188.3, "ωB97M-V": 1190.4, "Hartree–Fock": 1198.0, "MP2": 1191.5, "CCSD(T)": 1193.3, "ZBL": 1151.2, "Kr–C": 1247.6, "Molière": 1388.8}, {"distance_Å": 0.5, "r²SCAN": 886.5, "LDA": 877.6, "PBE0": 885.9, "ωB97M-V": 887.9, "Hartree–Fock": 895.7, "MP2": 889.1, "CCSD(T)": 890.9, "ZBL": 855.7, "Kr–C": 932.5, "Molière": 1074.5}, {"distance_Å": 0.6, "r²SCAN": 530.4, "LDA": 524.1, "PBE0": 530.2, "ωB97M-V": 531.7, "Hartree–Fock": 538.4, "MP2": 532.2, "CCSD(T)": 533.9, "ZBL": 497.3, "Kr–C": 546.0, "Molière": 669.0}, {"distance_Å": 0.7, "r²SCAN": 323.8, "LDA": 318.5, "PBE0": 323.5, "ωB97M-V": 324.7, "Hartree–Fock": 331.4, "MP2": 324.8, "CCSD(T)": 326.4, "ZBL": 304.4, "Kr–C": 335.8, "Molière": 431.7}, {"distance_Å": 0.8, "r²SCAN": 195.3, "LDA": 190.6, "PBE0": 195.5, "ωB97M-V": 196.7, "Hartree–Fock": 203.5, "MP2": 195.6, "CCSD(T)": 198.0, "ZBL": 193.6, "Kr–C": 214.6, "Molière": 285.3}, {"distance_Å": 0.9, "r²SCAN": 123.0, "LDA": 118.8, "PBE0": 123.3, "ωB97M-V": 124.2, "Hartree–Fock": 131.2, "MP2": 122.8, "CCSD(T)": 125.3, "ZBL": 126.9, "Kr–C": 141.3, "Molière": 191.8}, {"distance_Å": 1.0, "r²SCAN": 82.84, "LDA": 79.15, "PBE0": 82.94, "ωB97M-V": 84.01, "Hartree–Fock": 90.11, "MP2": 83.12, "CCSD(T)": 84.78, "ZBL": 85.13, "Kr–C": 95.18, "Molière": 130.7}, {"distance_Å": 1.1, "r²SCAN": 56.97, "LDA": 53.78, "PBE0": 56.95, "ωB97M-V": 57.82, "Hartree–Fock": 63.5, "MP2": 57.41, "CCSD(T)": 58.67, "ZBL": 58.27, "Kr–C": 65.32, "Molière": 89.92}, {"distance_Å": 1.2, "r²SCAN": 38.87, "LDA": 36.03, "PBE0": 38.91, "ωB97M-V": 39.73, "Hartree–Fock": 45.15, "MP2": 39.23, "CCSD(T)": 40.5, "ZBL": 40.58, "Kr–C": 45.49, "Molière": 62.41}, {"distance_Å": 1.3, "r²SCAN": 26.65, "LDA": 24.12, "PBE0": 26.75, "ωB97M-V": 27.51, "Hartree–Fock": 32.6, "MP2": 26.97, "CCSD(T)": 28.18, "ZBL": 28.7, "Kr–C": 32.05, "Molière": 43.62}, {"distance_Å": 1.4, "r²SCAN": 18.21, "LDA": 15.95, "PBE0": 18.33, "ωB97M-V": 19.02, "Hartree–Fock": 23.6, "MP2": 18.7, "CCSD(T)": 19.61, "ZBL": 20.59, "Kr–C": 22.79, "Molière": 30.67}, {"distance_Å": 1.5, "r²SCAN": 12.36, "LDA": 10.36, "PBE0": 12.49, "ωB97M-V": 13.09, "Hartree–Fock": 17.06, "MP2": 13.04, "CCSD(T)": 13.64, "ZBL": 14.96, "Kr–C": 16.33, "Molière": 21.68}, {"distance_Å": 1.6, "r²SCAN": 8.339, "LDA": 6.578, "PBE0": 8.473, "ωB97M-V": 8.992, "Hartree–Fock": 12.38, "MP2": 9.083, "CCSD(T)": 9.478, "ZBL": 11.0, "Kr–C": 11.78, "Molière": 15.39}, {"distance_Å": 1.8, "r²SCAN": 3.786, "LDA": 2.423, "PBE0": 3.911, "ωB97M-V": 4.28, "Hartree–Fock": 6.826, "MP2": 4.555, "CCSD(T)": 4.665, "ZBL": 6.141, "Kr–C": 6.218, "Molière": 7.845}, {"distance_Å": 2.0, "r²SCAN": 1.745, "LDA": 0.69, "PBE0": 1.86, "ωB97M-V": 2.126, "Hartree–Fock": 4.144, "MP2": 2.563, "CCSD(T)": 2.454, "ZBL": 3.562, "Kr–C": 3.332, "Molière": 4.048}, {"distance_Å": 2.2, "r²SCAN": 0.771, "LDA": -0.059, "PBE0": 0.87, "ωB97M-V": 1.084, "Hartree–Fock": 2.801, "MP2": 1.581, "CCSD(T)": 1.379, "ZBL": 2.133, "Kr–C": 1.807, "Molière": 2.11}, {"distance_Å": 2.4, "r²SCAN": 0.212, "LDA": -0.487, "PBE0": 0.295, "ωB97M-V": 0.49, "Hartree–Fock": 2.063, "MP2": 1.019, "CCSD(T)": 0.776, "ZBL": 1.311, "Kr–C": 0.988, "Molière": 1.109}, {"distance_Å": 2.6, "r²SCAN": -0.151, "LDA": -0.783, "PBE0": -0.082, "ωB97M-V": 0.106, "Hartree–Fock": 1.602, "MP2": 0.654, "CCSD(T)": 0.395, "ZBL": 0.823, "Kr–C": 0.545, "Molière": 0.587}, {"distance_Å": 2.8, "r²SCAN": -0.379, "LDA": -0.967, "PBE0": -0.326, "ωB97M-V": -0.137, "Hartree–Fock": 1.145, "MP2": 0.415, "CCSD(T)": 0.158, "ZBL": 0.525, "Kr–C": 0.302, "Molière": 0.313}], "closest_approach": {"about": "The turning point of a head-on collision with that energy in the centre-of-mass frame, by interpolating each method's energies.", "values": [{"energy_eV": 1, "distance_Å": {"r²SCAN": 2.141, "LDA": 1.949, "PBE0": 2.166, "ωB97M-V": 2.223, "MP2": 2.408, "CCSD(T)": 2.314, "ZBL": 2.515, "Kr–C": 2.396, "Molière": 2.432}, "formulas'_errors_in_%_of_r²SCAN's_distance": {"ZBL": 17.5, "Kr–C": 11.9, "Molière": 13.6}, "of_the_methods_but_Hartree–Fock": {"spread_in_%_of_r²SCAN's_distance": 21.5, "against_ZBL": "all stop the atoms closer together"}}, {"energy_eV": 3, "distance_Å": {"r²SCAN": 1.86, "LDA": 1.759, "PBE0": 1.871, "ωB97M-V": 1.9, "Hartree–Fock": 2.161, "MP2": 1.942, "CCSD(T)": 1.935, "ZBL": 2.066, "Kr–C": 2.034, "Molière": 2.092}, "formulas'_errors_in_%_of_r²SCAN's_distance": {"ZBL": 11.0, "Kr–C": 9.3, "Molière": 12.4}, "of_the_methods_but_Hartree–Fock": {"spread_in_%_of_r²SCAN's_distance": 9.8, "against_ZBL": "all stop the atoms closer together"}}, {"energy_eV": 10, "distance_Å": {"r²SCAN": 1.554, "LDA": 1.508, "PBE0": 1.557, "ωB97M-V": 1.572, "Hartree–Fock": 1.669, "MP2": 1.573, "CCSD(T)": 1.585, "ZBL": 1.632, "Kr–C": 1.651, "Molière": 1.727}, "formulas'_errors_in_%_of_r²SCAN's_distance": {"ZBL": 5.0, "Kr–C": 6.2, "Molière": 11.2}, "of_the_methods_but_Hartree–Fock": {"spread_in_%_of_r²SCAN's_distance": 5.0, "against_ZBL": "all stop the atoms closer together"}}, {"energy_eV": 30, "distance_Å": {"r²SCAN": 1.269, "LDA": 1.246, "PBE0": 1.269, "ωB97M-V": 1.276, "Hartree–Fock": 1.326, "MP2": 1.271, "CCSD(T)": 1.283, "ZBL": 1.287, "Kr–C": 1.319, "Molière": 1.406}, "formulas'_errors_in_%_of_r²SCAN's_distance": {"ZBL": 1.4, "Kr–C": 4.0, "Molière": 10.9}, "of_the_methods_but_Hartree–Fock": {"spread_in_%_of_r²SCAN's_distance": 2.9, "against_ZBL": "all stop the atoms closer together"}}, {"energy_eV": 100, "distance_Å": {"r²SCAN": 0.951, "LDA": 0.941, "PBE0": 0.952, "ωB97M-V": 0.954, "Hartree–Fock": 0.971, "MP2": 0.951, "CCSD(T)": 0.957, "ZBL": 0.959, "Kr–C": 0.987, "Molière": 1.071}, "formulas'_errors_in_%_of_r²SCAN's_distance": {"ZBL": 0.8, "Kr–C": 3.8, "Molière": 12.6}, "of_the_methods_but_Hartree–Fock": {"spread_in_%_of_r²SCAN's_distance": 1.6, "against_ZBL": "all stop the atoms closer together"}}, {"energy_eV": 300, "distance_Å": {"r²SCAN": 0.715, "LDA": 0.712, "PBE0": 0.715, "ωB97M-V": 0.716, "Hartree–Fock": 0.72, "MP2": 0.716, "CCSD(T)": 0.717, "ZBL": 0.703, "Kr–C": 0.724, "Molière": 0.788}, "formulas'_errors_in_%_of_r²SCAN's_distance": {"ZBL": -1.7, "Kr–C": 1.3, "Molière": 10.1}, "of_the_methods_but_Hartree–Fock": {"spread_in_%_of_r²SCAN's_distance": 0.7, "against_ZBL": "all stop the atoms farther apart"}}, {"energy_eV": 1000, "distance_Å": {"r²SCAN": 0.4789, "LDA": 0.4773, "PBE0": 0.4788, "ωB97M-V": 0.4792, "Hartree–Fock": 0.4805, "MP2": 0.4794, "CCSD(T)": 0.4797, "ZBL": 0.4733, "Kr–C": 0.4877, "Molière": 0.515}, "formulas'_errors_in_%_of_r²SCAN's_distance": {"ZBL": -1.2, "Kr–C": 1.8, "Molière": 7.4}, "of_the_methods_but_Hartree–Fock": {"spread_in_%_of_r²SCAN's_distance": 0.5, "against_ZBL": "all stop the atoms farther apart"}}, {"energy_eV": 3000, "distance_Å": {"r²SCAN": 0.3157, "LDA": 0.3152, "PBE0": 0.3156, "ωB97M-V": 0.3158, "Hartree–Fock": 0.316, "MP2": 0.3159, "CCSD(T)": 0.3159, "ZBL": 0.3103, "Kr–C": 0.3174, "Molière": 0.3199}, "formulas'_errors_in_%_of_r²SCAN's_distance": {"ZBL": -1.7, "Kr–C": 0.6, "Molière": 1.3}, "of_the_methods_but_Hartree–Fock": {"spread_in_%_of_r²SCAN's_distance": 0.2, "against_ZBL": "all stop the atoms farther apart"}}]}, "momentum_transfer_cross_section": {"about": "The classical scattering integral of 1 − cos θ over the impact area, at that energy in the centre-of-mass frame, by our own quadrature. A calculated curve counts only where it's positive, so the pair's attraction is left out. The nuclear stopping is the energy that the moving atom loses to one at rest, integrated over the impact area, and so is that area times half its loss in a head-on collision. It's for the elements' mean masses, and leaves out electronic stopping.", "values": [{"energy_eV": 100, "area_Å²": {"r²SCAN": 3.45, "LDA": 3.38, "PBE0": 3.45, "ωB97M-V": 3.48, "MP2": 3.45, "CCSD(T)": 3.49, "ZBL": 3.48, "Kr–C": 3.69, "Molière": 4.3}, "formulas'_errors_in_%_of_r²SCAN's_area": {"ZBL": 0.7, "Kr–C": 6.8, "Molière": 24.4}, "nuclear_stopping": {"K on Ti": {"energy_in_the_laboratory_eV": 182, "eV_Å²": {"r²SCAN": 311.0, "ZBL": 313.0}}, "Ti on K": {"energy_in_the_laboratory_eV": 222, "eV_Å²": {"r²SCAN": 380.0, "ZBL": 383.0}}}}, {"energy_eV": 300, "area_Å²": {"r²SCAN": 1.95, "LDA": 1.93, "PBE0": 1.96, "ωB97M-V": 1.96, "MP2": 1.95, "CCSD(T)": 1.97, "ZBL": 1.94, "Kr–C": 2.06, "Molière": 2.44}, "formulas'_errors_in_%_of_r²SCAN's_area": {"ZBL": -0.8, "Kr–C": 5.4, "Molière": 25.1}, "nuclear_stopping": {"K on Ti": {"energy_in_the_laboratory_eV": 545, "eV_Å²": {"r²SCAN": 527.0, "ZBL": 523.0}}, "Ti on K": {"energy_in_the_laboratory_eV": 667, "eV_Å²": {"r²SCAN": 645.0, "ZBL": 640.0}}}}, {"energy_eV": 1000, "area_Å²": {"r²SCAN": 0.956, "LDA": 0.95, "PBE0": 0.956, "ωB97M-V": 0.957, "MP2": 0.958, "CCSD(T)": 0.959, "ZBL": 0.923, "Kr–C": 0.981, "Molière": 1.13}, "formulas'_errors_in_%_of_r²SCAN's_area": {"ZBL": -3.5, "Kr–C": 2.6, "Molière": 18.2}, "nuclear_stopping": {"K on Ti": {"energy_in_the_laboratory_eV": 1817, "eV_Å²": {"r²SCAN": 860.0, "ZBL": 829.0}}, "Ti on K": {"energy_in_the_laboratory_eV": 2224, "eV_Å²": {"r²SCAN": 1050.0, "ZBL": 1020.0}}}}, {"energy_eV": 3000, "area_Å²": {"r²SCAN": 0.433, "LDA": 0.432, "PBE0": 0.433, "ωB97M-V": 0.434, "MP2": 0.434, "CCSD(T)": 0.434, "ZBL": 0.42, "Kr–C": 0.444, "Molière": 0.473}, "formulas'_errors_in_%_of_r²SCAN's_area": {"ZBL": -3.0, "Kr–C": 2.4, "Molière": 9.2}, "nuclear_stopping": {"K on Ti": {"energy_in_the_laboratory_eV": 5450, "eV_Å²": {"r²SCAN": 1170.0, "ZBL": 1130.0}}, "Ti on K": {"energy_in_the_laboratory_eV": 6673, "eV_Å²": {"r²SCAN": 1430.0, "ZBL": 1390.0}}}}]}, "electronic_states": {"about": "In r²SCAN. The screening is the energy as a share of the bare nuclei's repulsion. The spin is the excess of electrons with one spin over those with the other, or 2S. Where S² is well over S(S + 1), the determinant mixes several spin states, and its spin needn't be the true ground state's. Other methods' spins are given where their lowest configuration's differs. A dipole is positive if the second atom's end is. The next configuration's energy is over the lowest's, and is given only where one that was run lies within 1 eV. It has to differ in its numbers of σ, π, δ or φ electrons, or of doubly filled orbitals.", "values": [{"distance_Å": 0.2, "screening": 0.268, "electrons": "18 σ, 19 π, 4 δ", "spin": 1, "S²": 0.78, "highest_filled_level_eV": -6.5, "dipole_D": -1.92, "starts_tried": 6}, {"distance_Å": 0.25, "screening": 0.214, "electrons": "19 σ, 18 π, 4 δ", "spin": 3, "S²": 3.75, "highest_filled_level_eV": -4.85, "dipole_D": -1.35, "spin_in_other_methods": {"LDA": 1}, "next_configuration_eV": 0.55, "starts_tried": 12}, {"distance_Å": 0.3, "screening": 0.169, "electrons": "19 σ, 18 π, 4 δ", "spin": 3, "S²": 3.75, "highest_filled_level_eV": -4.42, "dipole_D": -1.69, "spin_in_other_methods": {"LDA": 1, "PBE0": 1, "ωB97M-V": 1, "CCSD(T)": 1}, "next_configuration_eV": 0.17, "starts_tried": 13}, {"distance_Å": 0.35, "screening": 0.135, "electrons": "19 σ, 18 π, 4 δ", "spin": 3, "S²": 3.75, "highest_filled_level_eV": -4.52, "dipole_D": -1.67, "starts_tried": 11}, {"distance_Å": 0.4, "screening": 0.109, "electrons": "18 σ, 19 π, 4 δ", "spin": 1, "S²": 0.76, "highest_filled_level_eV": -3.17, "dipole_D": 1.26, "spin_in_other_methods": {"Hartree–Fock": 3}, "next_configuration_eV": 0.95, "starts_tried": 11}, {"distance_Å": 0.45, "screening": 0.0889, "electrons": "18 σ, 19 π, 4 δ", "spin": 1, "S²": 0.75, "highest_filled_level_eV": -5.04, "dipole_D": 2.44, "starts_tried": 5}, {"distance_Å": 0.5, "screening": 0.0736, "electrons": "18 σ, 19 π, 4 δ", "spin": 1, "S²": 0.76, "highest_filled_level_eV": -5.51, "dipole_D": 1.0, "starts_tried": 5}, {"distance_Å": 0.6, "screening": 0.0529, "electrons": "18 σ, 19 π, 4 δ", "spin": 1, "S²": 0.75, "highest_filled_level_eV": -6.59, "dipole_D": 0.3, "starts_tried": 7}, {"distance_Å": 0.7, "screening": 0.0377, "electrons": "18 σ, 19 π, 4 δ", "spin": 1, "S²": 0.75, "highest_filled_level_eV": -5.4, "dipole_D": 0.95, "starts_tried": 18}, {"distance_Å": 0.8, "screening": 0.026, "electrons": "20 σ, 18 π, 3 δ", "spin": 3, "S²": 3.75, "highest_filled_level_eV": -4.84, "dipole_D": 1.05, "next_configuration_eV": 0.61, "starts_tried": 17}, {"distance_Å": 0.9, "screening": 0.0184, "electrons": "20 σ, 18 π, 3 δ", "spin": 3, "S²": 3.75, "highest_filled_level_eV": -3.73, "dipole_D": 0.84, "next_configuration_eV": 0.38, "starts_tried": 26}, {"distance_Å": 1.0, "screening": 0.0138, "electrons": "21 σ, 18 π, 2 δ", "spin": 5, "S²": 8.75, "highest_filled_level_eV": -4.44, "dipole_D": 0.28, "starts_tried": 21}, {"distance_Å": 1.1, "screening": 0.0104, "electrons": "22 σ, 18 π, 1 δ", "spin": 3, "S²": 3.76, "highest_filled_level_eV": -4.09, "dipole_D": 0.63, "next_configuration_eV": 0.21, "starts_tried": 22}, {"distance_Å": 1.2, "screening": 0.00775, "electrons": "22 σ, 18 π, 1 δ", "spin": 3, "S²": 3.76, "highest_filled_level_eV": -3.63, "dipole_D": 0.55, "next_configuration_eV": 0.5, "starts_tried": 18}, {"distance_Å": 1.3, "screening": 0.00576, "electrons": "22 σ, 18 π, 1 δ", "spin": 3, "S²": 3.76, "highest_filled_level_eV": -3.37, "dipole_D": 0.13, "next_configuration_eV": 0.66, "starts_tried": 21}, {"distance_Å": 1.4, "screening": 0.00424, "electrons": "22 σ, 18 π, 1 δ", "spin": 3, "S²": 3.76, "highest_filled_level_eV": -3.15, "dipole_D": -0.44, "next_configuration_eV": 0.76, "starts_tried": 16}, {"distance_Å": 1.5, "screening": 0.00308, "electrons": "22 σ, 18 π, 1 δ", "spin": 3, "S²": 3.77, "highest_filled_level_eV": -2.99, "dipole_D": -1.07, "next_configuration_eV": 0.82, "starts_tried": 16}, {"distance_Å": 1.6, "screening": 0.00222, "electrons": "22 σ, 18 π, 1 δ", "spin": 3, "S²": 3.77, "highest_filled_level_eV": -2.93, "dipole_D": -1.7, "next_configuration_eV": 0.86, "starts_tried": 17}, {"distance_Å": 1.8, "screening": 0.00113, "electrons": "22 σ, 18 π, 1 δ", "spin": 3, "S²": 3.78, "highest_filled_level_eV": -2.97, "dipole_D": -2.93, "next_configuration_eV": 0.75, "starts_tried": 21}, {"distance_Å": 2.0, "screening": 0.00058, "electrons": "22 σ, 18 π, 1 δ", "spin": 3, "S²": 3.8, "highest_filled_level_eV": -3.01, "dipole_D": -3.93, "next_configuration_eV": 0.54, "starts_tried": 19}, {"distance_Å": 2.2, "screening": 0.000282, "electrons": "22 σ, 18 π, 1 δ", "spin": 3, "S²": 3.81, "highest_filled_level_eV": -3.0, "dipole_D": -4.51, "next_configuration_eV": 0.47, "starts_tried": 17}, {"distance_Å": 2.4, "screening": 8.46e-05, "electrons": "22 σ, 18 π, 1 δ", "spin": 3, "S²": 3.82, "highest_filled_level_eV": -2.97, "dipole_D": -4.87, "next_configuration_eV": 0.34, "starts_tried": 24}, {"distance_Å": 2.6, "screening": -6.5e-05, "electrons": "22 σ, 18 π, 1 δ", "spin": 3, "S²": 3.82, "highest_filled_level_eV": -2.76, "dipole_D": -5.12, "next_configuration_eV": 0.23, "starts_tried": 25}, {"distance_Å": 2.8, "screening": -0.000176, "electrons": "22 σ, 18 π, 1 δ", "spin": 3, "S²": 3.83, "highest_filled_level_eV": -2.57, "dipole_D": -5.25, "next_configuration_eV": 0.15, "starts_tried": 22}]}, "convergence_with_the_basis": [{"distance_Å": 0.3, "r²SCAN_eV": {"double_zeta": 3422.7, "triple_zeta": 3391.4, "quadruple_zeta": 3389.6}, "triple_over_quadruple_in_%": 0.1}, {"distance_Å": 0.7, "r²SCAN_eV": {"double_zeta": 332.1, "triple_zeta": 323.8, "quadruple_zeta": 323.2}, "triple_over_quadruple_in_%": 0.2}, {"distance_Å": 1.3, "r²SCAN_eV": {"double_zeta": 27.24, "triple_zeta": 26.65, "quadruple_zeta": 26.58}, "triple_over_quadruple_in_%": 0.3}, {"distance_Å": 1.8, "r²SCAN_eV": {"double_zeta": 3.843, "triple_zeta": 3.786, "quadruple_zeta": 3.773}, "triple_over_quadruple_in_%": 0.3}], "against_VASP": {"about": "How close VASP's PAW files can come. These are other runs than those above: r²SCAN without spin and with Fermi smearing of 0.3 eV, for the pair and its atoms, so that both codes treat spin and occupations alike. The values are free energies. VASP had its PBE-made files, a cubic box of 11 Å and the stated cutoff. Its error is against PySCF with all electrons, and includes those of its frozen cores, its overlapping spheres, its cutoff and its box, and that of PySCF's basis. The box's reached 3.5% in tests with Cs, at 3 eV. VASP's error is given as a percentage only where the all-electron repulsion is over 3 eV. A null is a run that didn't converge or finish, as VASP's may not where its spheres overlap far.", "values": [{"distance_Å": 0.8, "all_electrons_eV": 194.7, "VASP_eV": {"K_pv and Ti at 400 eV": 128.0, "K_sv and Ti_pv at 400 eV": 234.8, "K_sv_GW and Ti_sv_GW at 900 eV": 231.1}, "error_in_%": {"K_pv and Ti at 400 eV": -34.3, "K_sv and Ti_pv at 400 eV": 20.6, "K_sv_GW and Ti_sv_GW at 900 eV": 18.7}}, {"distance_Å": 0.9, "all_electrons_eV": 122.4, "VASP_eV": {"K_pv and Ti at 400 eV": 89.39, "K_sv and Ti_pv at 400 eV": 150.4, "K_sv_GW and Ti_sv_GW at 900 eV": 151.0}, "error_in_%": {"K_pv and Ti at 400 eV": -27.0, "K_sv and Ti_pv at 400 eV": 22.8, "K_sv_GW and Ti_sv_GW at 900 eV": 23.4}}, {"distance_Å": 1.0, "all_electrons_eV": 83.19, "VASP_eV": {"K_pv and Ti at 400 eV": 62.62, "K_sv and Ti_pv at 400 eV": 103.0, "K_sv_GW and Ti_sv_GW at 900 eV": 99.59}, "error_in_%": {"K_pv and Ti at 400 eV": -24.7, "K_sv and Ti_pv at 400 eV": 23.8, "K_sv_GW and Ti_sv_GW at 900 eV": 19.7}}, {"distance_Å": 1.1, "all_electrons_eV": 56.26, "VASP_eV": {"K_pv and Ti at 400 eV": 44.13, "K_sv and Ti_pv at 400 eV": 72.72, "K_sv_GW and Ti_sv_GW at 900 eV": 65.4}, "error_in_%": {"K_pv and Ti at 400 eV": -21.6, "K_sv and Ti_pv at 400 eV": 29.3, "K_sv_GW and Ti_sv_GW at 900 eV": 16.2}}, {"distance_Å": 1.2, "all_electrons_eV": 38.29, "VASP_eV": {"K_pv and Ti at 400 eV": 31.38, "K_sv and Ti_pv at 400 eV": 50.48, "K_sv_GW and Ti_sv_GW at 900 eV": 42.71}, "error_in_%": {"K_pv and Ti at 400 eV": -18.1, "K_sv and Ti_pv at 400 eV": 31.8, "K_sv_GW and Ti_sv_GW at 900 eV": 11.5}}, {"distance_Å": 1.3, "all_electrons_eV": 26.19, "VASP_eV": {"K_pv and Ti at 400 eV": 22.43, "K_sv and Ti_pv at 400 eV": 33.8, "K_sv_GW and Ti_sv_GW at 900 eV": 27.99}, "error_in_%": {"K_pv and Ti at 400 eV": -14.4, "K_sv and Ti_pv at 400 eV": 29.1, "K_sv_GW and Ti_sv_GW at 900 eV": 6.9}}, {"distance_Å": 1.4, "all_electrons_eV": 17.86, "VASP_eV": {"K_pv and Ti at 400 eV": 15.95, "K_sv and Ti_pv at 400 eV": 22.08, "K_sv_GW and Ti_sv_GW at 900 eV": 18.47}, "error_in_%": {"K_pv and Ti at 400 eV": -10.7, "K_sv and Ti_pv at 400 eV": 23.6, "K_sv_GW and Ti_sv_GW at 900 eV": 3.4}}, {"distance_Å": 1.5, "all_electrons_eV": 12.11, "VASP_eV": {"K_pv and Ti at 400 eV": 11.22, "K_sv and Ti_pv at 400 eV": 14.33, "K_sv_GW and Ti_sv_GW at 900 eV": 12.26}, "error_in_%": {"K_pv and Ti at 400 eV": -7.4, "K_sv and Ti_pv at 400 eV": 18.3, "K_sv_GW and Ti_sv_GW at 900 eV": 1.2}}, {"distance_Å": 1.6, "all_electrons_eV": 8.192, "VASP_eV": {"K_pv and Ti at 400 eV": 7.808, "K_sv and Ti_pv at 400 eV": 9.372, "K_sv_GW and Ti_sv_GW at 900 eV": 8.2}, "error_in_%": {"K_pv and Ti at 400 eV": -4.7, "K_sv and Ti_pv at 400 eV": 14.4, "K_sv_GW and Ti_sv_GW at 900 eV": 0.1}}, {"distance_Å": 1.8, "all_electrons_eV": 3.76, "VASP_eV": {"K_pv and Ti at 400 eV": 3.732, "K_sv and Ti_pv at 400 eV": 4.188, "K_sv_GW and Ti_sv_GW at 900 eV": 3.766}, "error_in_%": {"K_pv and Ti at 400 eV": -0.8, "K_sv and Ti_pv at 400 eV": 11.4, "K_sv_GW and Ti_sv_GW at 900 eV": 0.1}}, {"distance_Å": 2.0, "all_electrons_eV": 1.772, "VASP_eV": {"K_pv and Ti at 400 eV": 1.826, "K_sv and Ti_pv at 400 eV": 1.972, "K_sv_GW and Ti_sv_GW at 900 eV": 1.8}}]}, "notes_on_the_results": {"doubts": ["At 0.5, 2, 2.2, 2.4, 2.6, 2.8 Å a coupled-cluster amplitude is over 0.25, so one determinant describes the pair poorly, and MP2 and CCSD(T) are less sure there."]}, "run_times": ["a free atom's levels in PySCF, in r²SCAN and then Hartree–Fock, to choose its frozen core, 2 runs (1 atoms): 3 to 5 s each on 16 vCPUs (AMD EPYC).", "all-electron runs of a free atom in PySCF: a search of its configurations in r²SCAN, and then LDA, PBE0, ωB97M-V, Hartree–Fock, MP2 and CCSD(T), 2 runs (1 atoms): 12 to 135 s each on 16 vCPUs (AMD EPYC).", "all-electron runs of the pair at each distance in PySCF: a search of its configurations in r²SCAN, and then LDA, PBE0, ωB97M-V, Hartree–Fock, MP2 and CCSD(T) (2 atoms): 2,749 s on 16 vCPUs (AMD EPYC).", "a search of the pair's configurations, in all-electron Hartree–Fock in PySCF (2 atoms): 1,375 s on 16 vCPUs (AMD EPYC).", "all-electron runs of a free atom in PySCF, from each high-spin filling of its s and d orbitals: r²SCAN, LDA, PBE0, ωB97M-V, Hartree–Fock, MP2 and CCSD(T) (1 atoms): 83 s on 16 vCPUs (Intel Xeon).", "all-electron r²SCAN single points without spin in PySCF, of the pair and its atoms (2 atoms): 102 s on 16 vCPUs (AMD EPYC)."]}